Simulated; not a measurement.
{"series": "Ions by the loss of I from SiHₙClI, in the gas", "what_changes": "the number of H ligands, n", "about": "These values are gathered from the members' own records, and the series may have further members that aren't given here. A pair of members is compared in the methods that have both. The methods disagree on it if two put it in opposite orders, each by more than any stated margin, and it's otherwise too close to tell if one is within that margin. Signs are counted likewise. A percentage is null where the mean size is within the margin. Agreement between methods doesn't show that they're right.", "quantities": [{"quantity": "the threshold at 0 K of dissociative attachment, with the electron on what is lost, in eV", "methods_and_checks": ["A threshold is the least energy that an electron has to bring for the parts at rest, with no barrier or resonance calculated, and a negative one means that the step gives out energy. Single points in PySCF, in a triple-zeta basis with diffuse functions (quadruple zeta for CCSD(T)), on ωB97X-D3(BJ) structures, with a shared spin–orbit shift and, unless the value is vertical, zero-point energy. A member may never have been made. Each ion has the lowest form that any start reached. Other isomers weren't searched for, and may lie lower. Thresholds of attachment aren't checked against measurements."], "members": [{"member": "e⁻ + SiClI → SiCl + I⁻", "ωB97M-V": -0.01, "PBE0-D3(BJ)": 0.01, "r²SCAN-D4": -0.04, "B2GP-PLYP-D3(BJ)": 0.01, "CCSD(T)": -0.08}, {"member": "e⁻ + SiHClI → SiHCl + I⁻", "ωB97M-V": -1.22, "PBE0-D3(BJ)": -0.82, "r²SCAN-D4": -0.75, "B2GP-PLYP-D3(BJ)": -0.95, "CCSD(T)": -1.13}, {"member": "e⁻ + SiH2ClI → SiH2Cl + I⁻", "ωB97M-V": 0.21, "PBE0-D3(BJ)": 0.17, "r²SCAN-D4": 0.06, "B2GP-PLYP-D3(BJ)": 0.22, "CCSD(T)": 0.18}], "agreement": {"margin": 0.05, "all methods": {"on_each_member's_sign": {"agree": 2, "disagree": 0, "too_close_to_tell": 1}, "on_each_pair's_order": {"agree": 3, "disagree": 0}}, "PBE0-D3(BJ) against ωB97M-V": {"on_each_member's_sign": {"agree": 2, "disagree": 0, "too_close_to_tell": 1}, "on_each_pair's_order": {"agree": 3, "disagree": 0}, "mean_difference": 0.127, "mean_absolute_difference_as_percent_of_the_mean_size": 31.9, "mean_absolute_difference_in_changes_between_members_as_percent_of_their_mean_size": 30.8}, "r²SCAN-D4 against ωB97M-V": {"on_each_member's_sign": {"agree": 2, "disagree": 0, "too_close_to_tell": 1}, "on_each_pair's_order": {"agree": 3, "disagree": 0}, "mean_difference": 0.0967, "mean_absolute_difference_as_percent_of_the_mean_size": 45.1, "mean_absolute_difference_in_changes_between_members_as_percent_of_their_mean_size": 43.4}, "B2GP-PLYP-D3(BJ) against ωB97M-V": {"on_each_member's_sign": {"agree": 2, "disagree": 0, "too_close_to_tell": 1}, "on_each_pair's_order": {"agree": 3, "disagree": 0}, "mean_difference": 0.1, "mean_absolute_difference_as_percent_of_the_mean_size": 20.8, "mean_absolute_difference_in_changes_between_members_as_percent_of_their_mean_size": 18.2}, "CCSD(T) against ωB97M-V": {"on_each_member's_sign": {"agree": 2, "disagree": 0, "too_close_to_tell": 1}, "on_each_pair's_order": {"agree": 3, "disagree": 0}, "mean_difference": -0.00333, "mean_absolute_difference_as_percent_of_the_mean_size": 13.2, "mean_absolute_difference_in_changes_between_members_as_percent_of_their_mean_size": 11.2}}}, {"quantity": "the threshold at 0 K of dissociative ionisation, in eV", "methods_and_checks": ["A threshold is the least energy that an electron has to bring for the parts at rest, with no barrier or resonance calculated, and a negative one means that the step gives out energy. Single points in PySCF, in a triple-zeta basis with diffuse functions (quadruple zeta for CCSD(T)), on ωB97X-D3(BJ) structures, with a shared spin–orbit shift and, unless the value is vertical, zero-point energy. A member may never have been made. Each ion has the lowest form that any start reached. Other isomers weren't searched for, and may lie lower. The check that follows covers only the members that are marked as within it. On 16 measured thresholds of dissociative ionisation (of halomethanes, three hydrides and three carbonyls), ωB97M-V is off by a mean of 0.25 eV (2.1%), which passes the limit of 3% that was set beforehand, as do its trends."], "members": [{"member": "e⁻ + SiClI → SiCl⁺ + I + 2 e⁻", "ωB97M-V": 10.04, "PBE0-D3(BJ)": 10.42, "r²SCAN-D4": 10.44, "B2GP-PLYP-D3(BJ)": 10.2, "CCSD(T)": 10.16}, {"member": "e⁻ + SiHClI → SiHCl⁺ + I + 2 e⁻", "ωB97M-V": 10.84, "PBE0-D3(BJ)": 11.15, "r²SCAN-D4": 11.14, "B2GP-PLYP-D3(BJ)": 10.98, "CCSD(T)": 10.98}, {"member": "e⁻ + SiH2ClI → SiH2Cl⁺ + I + 2 e⁻", "ωB97M-V": 10.89, "PBE0-D3(BJ)": 11.11, "r²SCAN-D4": 11.11, "B2GP-PLYP-D3(BJ)": 10.95, "CCSD(T)": 10.97}], "agreement": {"margin": 0.05, "all methods": {"on_each_member's_sign": {"agree": 3, "disagree": 0}, "on_each_pair's_order": {"agree": 2, "disagree": 0, "too_close_to_tell": 1}}, "PBE0-D3(BJ) against ωB97M-V": {"on_each_member's_sign": {"agree": 3, "disagree": 0}, "on_each_pair's_order": {"agree": 2, "disagree": 0, "too_close_to_tell": 1}, "mean_difference": 0.303, "mean_absolute_difference_as_percent_of_the_mean_size": 2.9, "mean_absolute_difference_in_changes_between_members_as_percent_of_their_mean_size": 18.8}, "r²SCAN-D4 against ωB97M-V": {"on_each_member's_sign": {"agree": 3, "disagree": 0}, "on_each_pair's_order": {"agree": 2, "disagree": 0, "too_close_to_tell": 1}, "mean_difference": 0.307, "mean_absolute_difference_as_percent_of_the_mean_size": 2.9, "mean_absolute_difference_in_changes_between_members_as_percent_of_their_mean_size": 21.2}, "B2GP-PLYP-D3(BJ) against ωB97M-V": {"on_each_member's_sign": {"agree": 3, "disagree": 0}, "on_each_pair's_order": {"agree": 2, "disagree": 0, "too_close_to_tell": 1}, "mean_difference": 0.12, "mean_absolute_difference_as_percent_of_the_mean_size": 1.1, "mean_absolute_difference_in_changes_between_members_as_percent_of_their_mean_size": 11.8}, "CCSD(T) against ωB97M-V": {"on_each_member's_sign": {"agree": 3, "disagree": 0}, "on_each_pair's_order": {"agree": 2, "disagree": 0, "too_close_to_tell": 1}, "mean_difference": 0.113, "mean_absolute_difference_as_percent_of_the_mean_size": 1.1, "mean_absolute_difference_in_changes_between_members_as_percent_of_their_mean_size": 7.1}}}, {"quantity": "the threshold at 0 K of dissociative attachment, with the electron on what remains, in eV", "methods_and_checks": ["A threshold is the least energy that an electron has to bring for the parts at rest, with no barrier or resonance calculated, and a negative one means that the step gives out energy. Single points in PySCF, in a triple-zeta basis with diffuse functions (quadruple zeta for CCSD(T)), on ωB97X-D3(BJ) structures, with a shared spin–orbit shift and, unless the value is vertical, zero-point energy. A member may never have been made. Each ion has the lowest form that any start reached. Other isomers weren't searched for, and may lie lower. Thresholds of attachment aren't checked against measurements."], "members": [{"member": "e⁻ + SiClI → SiCl⁻ + I", "ωB97M-V": 1.81, "PBE0-D3(BJ)": 1.67, "r²SCAN-D4": 1.6, "B2GP-PLYP-D3(BJ)": 1.76, "CCSD(T)": 1.64}, {"member": "e⁻ + SiHClI → SiHCl⁻ + I", "ωB97M-V": 0.66, "PBE0-D3(BJ)": 0.87, "r²SCAN-D4": 0.88, "B2GP-PLYP-D3(BJ)": 0.85, "CCSD(T)": 0.68}, {"member": "e⁻ + SiH2ClI → SiH2Cl⁻ + I", "ωB97M-V": 1.21, "PBE0-D3(BJ)": 1.38, "r²SCAN-D4": 1.38, "B2GP-PLYP-D3(BJ)": 1.4, "CCSD(T)": 1.27}], "agreement": {"margin": 0.05, "all methods": {"on_each_member's_sign": {"agree": 3, "disagree": 0}, "on_each_pair's_order": {"agree": 3, "disagree": 0}}, "PBE0-D3(BJ) against ωB97M-V": {"on_each_member's_sign": {"agree": 3, "disagree": 0}, "on_each_pair's_order": {"agree": 3, "disagree": 0}, "mean_difference": 0.08, "mean_absolute_difference_as_percent_of_the_mean_size": 14.1, "mean_absolute_difference_in_changes_between_members_as_percent_of_their_mean_size": 30.4}, "r²SCAN-D4 against ωB97M-V": {"on_each_member's_sign": {"agree": 3, "disagree": 0}, "on_each_pair's_order": {"agree": 3, "disagree": 0}, "mean_difference": 0.06, "mean_absolute_difference_as_percent_of_the_mean_size": 16.3, "mean_absolute_difference_in_changes_between_members_as_percent_of_their_mean_size": 37.4}, "B2GP-PLYP-D3(BJ) against ωB97M-V": {"on_each_member's_sign": {"agree": 3, "disagree": 0}, "on_each_pair's_order": {"agree": 3, "disagree": 0}, "mean_difference": 0.11, "mean_absolute_difference_as_percent_of_the_mean_size": 11.7, "mean_absolute_difference_in_changes_between_members_as_percent_of_their_mean_size": 20.9}, "CCSD(T) against ωB97M-V": {"on_each_member's_sign": {"agree": 3, "disagree": 0}, "on_each_pair's_order": {"agree": 3, "disagree": 0}, "mean_difference": -0.03, "mean_absolute_difference_as_percent_of_the_mean_size": 6.8, "mean_absolute_difference_in_changes_between_members_as_percent_of_their_mean_size": 20.0}}}]}